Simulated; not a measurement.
{"formula": "Ba2B4Se13", "space_group": "P2_1/c", "property": "point defect", "of": {"defect": "O on Se's site", "site": ["Se", "4e", 0.0864, 0.1153, 0.4878]}, "method": {"name": "r²SCAN supercell at one k-point, searched from several starting structures in PBEsol, corrected for its size, and set against HSE06's band edges", "program": "VASP 6.6.1, with our DFT code for the band edges and the permittivity, and pydefect 0.10.1 for the correction"}, "notes": ["Charges from +2 to −2 were calculated, in a supercell of 76 atoms whose images lie 11.8 Å apart. There, at one mean-value k-point, away from Γ, VASP relaxed 17 defect structures with PBEsol, and then, with r²SCAN, the best at each charge that the defect held. A relaxation stops, often at its first step in the second functional, once it is predicted to gain under 4 meV more in the first or 8 meV in the second, and that gain is counted. One that runs out of steps may have up to 50 meV left. The size correction (after Kumagai and Oba) uses a static permittivity of 8.4 to 11.1 by axis. Of three sites it is on the one that is lowest at a charge of 0, by 1.11 and 1.37 eV in PBEsol. Its other charges were started only there, and on another site its levels may differ. Of the 13 sites that Se has, only three were calculated.", "O₂ is taken as no richer than at 1000 K and 1 bar, and all else is at 0 K.", "An electron that might trap itself beside it wasn't sought. Only the nearest neighbours are listed, so longer bonds may be left out.", "The remaining notes are on the crystal's structure and ground state.", "The gap in r²SCAN is typically 20 to 30% too narrow, by our tests."], "caution": "Some of these results are doubtful; see the notes after them.", "values": {"host_band_gap_eV": 2.25, "stable_charges": [0], "further_charges_may_be_stable": true, "transition_levels": [], "formation_energy_with_fermi_level_at_valence_band_top_eV": {"0": 0.98}, "formation_energy_with_fermi_level_in_mid_gap_eV": 0.98, "growth_for_these_energies": {"favours_the_defect": "most", "chemical_potentials_from_elements_at_0_K_eV": {"O": -3.77, "Se": 0.0}, "in_equilibrium_with": ["elemental Se", "solid B₂O₃ from the Materials Project", "solid BaSe₃ from the Materials Project"]}}, "structure": {"cell": {"a": 12.89, "b": 11.791, "c": 13.103, "beta": 103.54}, "sites": [["Ba", "4e", 0.1028, 0.1008, 0.2197], ["Ba", "4e", 0.3624, 0.5909, 0.1081], ["B", "4e", 0.0299, 0.726, 0.0876], ["B", "4e", 0.2167, 0.2204, 0.52], ["B", "4e", 0.2368, 0.7314, 0.2948], ["B", "4e", 0.4842, 0.7269, 0.3993], ["Se", "4e", 0.0395, 0.1501, 0.8381], ["Se", "4e", 0.0864, 0.1153, 0.4878], ["Se", "4e", 0.1026, 0.6823, 0.4905], ["Se", "4e", 0.1323, 0.6254, 0.1951], ["Se", "4e", 0.1655, 0.6734, 0.8915], ["Se", "4e", 0.1849, 0.1131, 0.9844], ["Se", "4e", 0.2821, 0.2061, 0.6777], ["Se", "4e", 0.2976, 0.6422, 0.7144], ["Se", "4e", 0.3107, 0.1433, 0.433], ["Se", "4e", 0.3543, 0.621, 0.3706], ["Se", "4e", 0.419, 0.1545, 0.1857], ["Se", "4e", 0.4415, 0.6087, 0.8637], ["Se", "4e", 0.4552, 0.2255, 0.9426]], "relaxed_in": "r²SCAN", "starting_structure": "a measured one from the Crystallography Open Database"}, "ground_state": {"method": "r²SCAN", "program": "our DFT code", "energy_above_hull_meV_per_atom": 0, "magnetic_order": "none"}, "notes_on_the_results": {"notes": ["Aligned by the mean electrostatic potential, HSE06's valence-band top lies 0.35 eV below r²SCAN's, and its conduction-band bottom 0.29 eV above r²SCAN's, whose gap is 1.61 eV with the supercell's settings. Unless it is said below, a deep level stays put while those edges move, so its depth changes by that edge's shift.", "At a charge of 0, it has 2 B at 1.42 Å, where Se had 2 B at 2.05 Å, and lies 0.6 Å off the site. At a charge of −2, it has 2 B at 1.42 Å, where Se had 2 B at 2.05 Å, and lies 0.6 Å off the site, and one Ba atom has moved 1.0 Å towards the defect's site. At a charge of +1 the defect has the localised hole. It is shared by two Se, which close from 3.42 to 3.20 Å and hold 27% of its orbital each.", "The following capture's numbers are only for information, and aren't settled, since the energy of one of its two charges isn't. At a charge of −2 the defect can capture a hole from the valence-band top, which frees 1.14 eV. The atoms then move, by 10.0 amu^½ Å in mass-weighted distance, and give 0.53 eV to phonons, so the emission peaks at 0.61 eV. Of that relaxation, 0.07 eV is the correction for the cell's size, mostly for the ions' polarisation beyond it. The motion and its forces are only those within the cell. By the forces that set off that motion, the phonons' mean energy is 11 meV, and so the Huang–Rhys factor is 50. That makes the band 0.18 eV wide at half its height in the cold, and 0.39 eV at 300 K. The two states' parabolas cross 0.17 eV up, which is the classical barrier to capture without light. Any error in HSE06's gap passes into these energies. This capture is at the level (−1/−2), 1.14 eV above the valence-band top and 1.11 eV below the conduction-band bottom. That isn't among the levels above, since the state at a charge of −1 misses being stable by 0.23 eV where it comes nearest. In that state, with one unpaired electron and 77% of the atoms' spin on two Se, it has 2 B at 1.42 Å, where Se had 2 B at 2.05 Å, and lies 0.7 Å off the site.", "At a charge of +1 no opposite charge draws the hole, and the perfect crystal may trap one about as deeply, as it did in about half of our other such cases. So that charge's energy and levels aren't settled. At a charge of −2, but for the move of the conduction-band bottom to HSE06's, electrons are bound hardly more deeply than in the perfect crystal, if at all, and may lie on the host. So that charge isn't counted. Whether a charge more positive than 0 is stable isn't known, since that turns on an energy that this method can't give. Whether a charge more negative than 0 is stable isn't known, since that turns on an energy that this method can't give.", "These numbers aren't settled, and are only for information. With the Fermi level at the valence-band top, the formation energy came out at 0.80 eV at a charge of +1, 2.58 eV at −1 and 3.71 eV at −2. A localised carrier's energy is from an orbital of the distorted cell without it, and moves with its band edge from r²SCAN to HSE06. Counted from the valence-band top, the runs put the level (+1/0) at 0.18 eV and the level (0/−2) at 1.37 eV."], "on_the_method": {"known_error": "This sort of defect wasn't checked systematically, but donors' levels deeper than 0.1 eV were 0.4 eV from measured ones on average, and anion vacancies' 0.6 eV; formation energies were 0.5 eV off for Schottky and Frenkel pairs, nearly all in halides, and a like calculation of neutral oxygen vacancies was 0.8 eV off."}}, "run_times": {"this_property": ["Our DFT code, r²SCAN single point (76 atoms, 6 k-points): 21 s on 16 vCPUs (AMD EPYC).", "Our DFT code, HSE06 single point with band energies (76 atoms, 2 k-points, bands at 1 k-point): 45 min on 32 vCPUs (AMD EPYC).", "Our DFT code, r²SCAN single point with band energies (76 atoms, 12 k-points, bands at 4 k-points): 39 s on 16 vCPUs (AMD EPYC).", "Our DFT code, r²SCAN DFPT Γ-point phonons, permittivity and Born charges with their ground state (76 atoms, 8 k-points, further k-points of its own for the field's response): 32 min on 16 vCPUs (AMD EPYC).", "pydefect, finite-size charge corrections, 29 runs: 2 to 6 s each on 4 vCPUs, summing to 91 s.", "Its runs, timed or not, include those on the perfect crystal, and any on an element, but not those behind its hull of competing phases."]}}